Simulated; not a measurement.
{"formula": "RuIrZnGe", "space_group": "F-43m", "property": "Mössbauer parameters", "of": {"nucleus": "193Ir"}, "method": {"name": "r²SCAN", "program": "dft", "known_error": "In our tests its isomer shifts missed 7 measured ones by 0.12 mm/s on average, of a range of 2.5, but none was in an alloy."}, "notes": ["The parameters are for atoms at rest. They are calculated with harder PAW data than usual. Velocities are for the γ ray of 73 keV.", "The isomer shift is against Ir metal, from the density at the nucleus by a straight line that is fitted to the measured shifts of 7 sites. So few sites make the known error itself unsure, and five of them are complex ions, which we calculated in salts of our own choice.", "The values leave out spin–orbit coupling."], "values": {"sites": {"Ir": {"isomer_shift_mm_per_s": -1.1, "quadrupole_splitting_mm_per_s": 0}}}, "structure": {"cell": {"a": 5.996}, "sites": [["Ru", "4a", 0, 0, 0], ["Ir", "4b", 0.5, 0.5, 0.5], ["Zn", "4c", 0.25, 0.25, 0.25], ["Ge", "4d", 0.75, 0.75, 0.75]], "relaxed_in": "r²SCAN", "starting_structure": "a calculated one from the Alexandria database"}, "ground_state": {"method": "r²SCAN", "program": "dft", "energy_above_hull_meV_per_atom": 19, "magnetic_order": "none"}, "notes_on_the_results": {"notes": ["By Löwdin's projections, Ir's d orbitals hold 8.29 electrons. These counts move charge from anions to cations, so they compare only between sites with like neighbours, and to about 0.03 electron."]}, "run_times": {"this_property": ["r²SCAN single point with electric field gradients, 2 runs (4 atoms, 800 eV cutoff): 40 s (19×19×19 k-mesh) and 84 s (26×26×26 k-mesh) on 4 vCPUs (AMD EPYC).", "r²SCAN single point (4 atoms, 16×16×16 k-mesh): 17 s on 4 vCPUs (AMD EPYC).", "Together these used 9.4 vCPU-minutes."]}}